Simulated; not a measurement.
{"formula": "Mo2Ru6B", "space_group": "Fm-3m", "property": "relaxed structure and formation energy", "method": {"name": "r²SCAN", "program": "dft", "known_error": "On alloys and other crystals with few anions or none in our tests, it missed measured formation enthalpies by 0.05 eV per atom and volumes by 1.5% on average. Its competing phases and elements may have used any of our builds. Put on one zero, their energies agreed within 0.13 meV per atom in nine of ten, but about one magnetic run in fifty ended in another state."}, "notes": ["A learned potential took the relaxation's first steps, and DFT finished it. No distortion of lower symmetry was looked for, except any that an order of spins or orbitals brings, so the crystal may be unstable against one.", "The hull is built from a list of measured and predicted phases of these elements, in the same method. Most of those were relaxed by a learned potential and then loosely by DFT, which in a few left the potential's cell as it was.", "In our tests the cohesive energies of 22 transition metals missed by 0.4 eV per atom on average, and a compound carries its elements' errors in proportion.", "The states at the Fermi level are averaged over about 0.1 eV.", "The formation energy is relative to bcc Mo, hcp Ru and α-rhombohedral B.", "Our list of phases has no other structure of this formula, so none was compared."], "structure": {"cell": {"a": 7.822}, "sites": [["Mo", "8c", 0.25, 0.25, 0.25], ["Ru", "24e", 0.26, 0, 0], ["B", "4a", 0, 0, 0]], "relaxed_in": "r²SCAN", "before_relaxation": {"source": "a calculated one from the Alexandria database", "space_group": "Fm-3m", "cell": {"a": 7.892}, "sites": [["Mo", "8c", 0.25, 0.25, 0.25], ["Ru", "24e", 0.2597, 0, 0], ["B", "4a", 0, 0, 0]]}}, "values": {"formation_energy_eV_per_atom": -0.087, "energy_above_hull_meV_per_atom": 59, "cohesive_energy_eV_per_atom": 6.22, "band_gap_eV": 0.0, "states_at_fermi_level_per_eV_per_atom": 0.5, "unenhanced_sommerfeld_coefficient_mJ_per_K2_per_mol_of_atoms": 1.19, "density_g_per_cm3": 11.23, "volume_Å3_per_atom": 13.3, "magnetic_order": "none", "dimensions_of_bonding": 3, "is_polar": false, "nearest_neighbours_Å": {"Ru–B": 2.03, "Mo–Ru": 2.77}, "neighbours": {"Mo": "12 Ru at 2.77 Å [cuboctahedron]", "Ru": "1 B at 2.03 Å, 8 Ru (4 at 2.66 and 4 at 2.88 Å) and 4 Mo at 2.77 Å", "B": "6 Ru at 2.03 Å [BRu₆ octahedron]"}, "shortest_distances_of_other_pairs_Å": {"Mo–Mo": 3.91}, "lowest_mixture_of_other_formulas": [{"formula": "MoRu7", "space_group": "P-3m1", "share_of_atoms": 0.667, "formation_energy_eV_per_atom": -0.035, "structure_is_from": "our own calculations"}, {"formula": "MoB", "space_group": "I4_1/amd", "share_of_atoms": 0.222, "formation_energy_eV_per_atom": -0.525, "structure_is_from": "the Materials Project"}, {"formula": "MoRu3", "space_group": "P6_3/mmc", "share_of_atoms": 0.111, "formation_energy_eV_per_atom": -0.05, "structure_is_from": "the Materials Project"}], "energy_above_that_mixture_meV_per_atom": 59}, "notes_on_the_results": {"notes": ["No lower state came from starting with parallel or opposed spins."]}, "run_times": {"relaxation_and_ground_state": ["The learned potential PET-MAD, first guess at the structure, which DFT may not use (9 atoms): 16 s on 4 vCPUs (AMD EPYC).", "r²SCAN single point, 9 runs (9 atoms): from 9 s (4×4×4 k-mesh, spin-polarised) to 16 s (7×7×7 k-mesh, spin-polarised, light settings) on 4 vCPUs (Intel Xeon), summing to 1.9 min.", "r²SCAN single point, 3 runs (18 atoms, spin-polarised, light settings): from 12 s to 19 s (both of those: 216 k-points) on 16 vCPUs (Intel Xeon), summing to 49 s.", "r²SCAN relaxation (9 atoms, 7×7×7 k-mesh, 6 steps): 17 s on 4 vCPUs (Intel Xeon).", "r²SCAN single point with band energies (9 atoms, 7×7×7 k-mesh, bands at 72 k-points): 14 s on 4 vCPUs (Intel Xeon).", "Together these used 24 vCPU-minutes."]}}